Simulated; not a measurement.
{"material": "amorphous SiO₂/largely crystalline HfO₂ with an oxide layer of 75% Ta and 25% Y", "family": "dipole layers between amorphous silica and largely crystalline hafnia", "design": {"dopant": "Ta", "codopant": "Y", "share": 25}, "added_cations_1e14_per_cm2": {"Ta": 5.44, "Y": 1.81}, "method": "Learned potentials made this structure. NEP89 quenched the two films, and PET-MAD relaxed them, and then, with every mass set to 25 u, melted the middle of the stack at 5000 K, held it at 3200 K for 4.5 ps, cooled it to 1400 K in 9 ps and then to 100 K, and relaxed it. r²SCAN at 500 eV (PAW, Γ point, dipole correction) then relaxed it for up to 12 steps, towards 0.12 eV/Å. Atoms tagged 0 stayed where the potentials put them, and those tagged 2 moved as one body. The undoped stacks' and crystalline oxides' values were calculated beforehand in the DFT code, with the same PAW files. A threshold shift is the vacuum step of a blank, which is the same stack with a layer of HfO₂, less this stack's.", "check_against_measurements": "This method missed its check: for six elements, differences between mean shifts were 0.32 V off, where 0.25 was allowed and predicting no change gives 0.44. That supports a large change's direction, and not its size. The other quantities are unchecked. Measured with Y alone, in other stacks: −0.14 V for 0.1 nm of its oxide, and −0.22 V for 0.7 nm (Zheng et al., IEEE Transactions on Electron Devices, 2022).", "limits": "There is no silicon channel, gate metal or fixed charge, and the layer was put at the interface by hand. The potentials have no explicit long-range electrostatics. PET-MAD's energies favour large dipoles more than r²SCAN's do, so it probably exaggerates differences between layers. The slab's free faces can set its gap. The melt's height is fixed by an assumed volume for each oxide, which the added thickness mostly repeats.", "note": "This is one small glass. Its step scatters from glass to glass by 0.6 to 1.2 V, depending on the layer, so only the mean of many is a prediction. A state's shares are as the DFT code divides it among the atoms, and another division would give other shares.", "zero_of_the_shifts": "The blank only adds HfO₂ to HfO₂, which should shift nothing, yet its vacuum step lies 0.26 ± 0.05 V from that of the stack with no layer, for an unknown cause. So the zero of these shifts is unsure by about that much, and those from the blank were mostly more negative than the measured ones. This layer's mean shift is negative from the blank and positive from the stack with no layer, so the calculation doesn't show which way it moves a threshold.", "threshold_shift_of_all_cells_V": {"mean": -0.207, "standard_error": 0.069, "cells": 126, "mean_from_the_stack_with_no_layer": 0.056}, "r2SCAN": {"vacuum_step_hafnia_less_silica_eV": -1.708, "slab_gap_eV": 4.211, "highest_filled_state_shares": {"O": 0.96, "Si": 0.01, "Hf": 0.02, "Ta": 0.02, "Y": 0.0}, "lowest_empty_state_shares": {"O": 0.41, "Si": 0.0, "Hf": 0.55, "Ta": 0.04, "Y": 0.0}, "threshold_shift_V": 0.081, "largest_force_left_eV_per_angstrom": 0.065, "dopants": {"Ta": {"effective_coordination_number": 4.59, "oxygen_bond_angstrom": 1.906, "share_of_its_oxygens_on_Si": 0.32, "share_of_its_oxygens_on_Hf": 0.4}, "Y": {"effective_coordination_number": 5.6, "oxygen_bond_angstrom": 2.277, "share_of_its_oxygens_on_Si": 0.0, "share_of_its_oxygens_on_Hf": 0.58}}, "Si_O_Si_bridges": 43, "oxygens_on_one_Si": 10, "O_O_bonds": 0}, "structure_from_the_learned_potentials": {"cell_angstrom": [10.5, 10.5, 30.0], "elements": "O O O Si O Si Si Si O O O O O O Si O Si Si O O O O O O Si O Si O O Si Si Si O Si O O O Si Si O O O O O O O O Si O O O Si O Si O O O O O O Si O Si O Si O Si O Si O Si O O O O O O O Hf O O O O O O Hf Hf Hf O Hf O Hf O O Hf O O O O O O O O O O Hf O O Hf O O O O Hf O Hf Hf O O O O Hf O Hf O O Hf O O O Hf Hf O O Hf Hf Hf Hf O Hf Hf O O Hf O O O O O O O Ta O O O O O Ta O O Y O Ta Ta O Ta Ta O O Y", "tags": "10100011111111100111100011000101010111110011101110101110000000100111000011211211212212221111122212121121122211221111222221211221111121222221222111111111111111111111111111", "positions_angstrom": [[5.362, 8.147, 12.072], [4.009, 0.845, 5.948], [0.062, 7.663, 16.524], [4.506, 9.771, 6.062], [3.148, 3.468, 6.415], [2.521, 4.906, 7.011], [1.346, 4.054, 10.396], [9.21, 2.981, 9.437], [3.996, 6.24, 13.438], [10.006, 4.719, 11.975], [10.135, 1.948, 13.048], [8.513, 7.554, 14.054], [0.875, 5.555, 9.777], [6.887, 9.342, 14.875], [4.866, 1.495, 12.246], [4.399, 2.02, 8.308], [7.486, 9.611, 6.254], [4.293, 3.094, 9.589], [3.499, 0.69, 12.593], [2.704, 3.389, 9.796], [7.688, 9.046, 12.178], [7.993, 0.663, 6.113], [10.472, 0.589, 6.497], [8.596, 8.468, 5.84], [6.228, 9.417, 11.601], [7.624, 5.307, 12.577], [9.773, 7.464, 6.396], [3.448, 8.718, 5.351], [9.188, 4.302, 8.525], [2.47, 9.976, 12.356], [3.411, 1.947, 7.01], [8.587, 4.99, 11.294], [0.634, 7.739, 5.506], [10.249, 0.327, 12.951], [2.069, 1.305, 7.668], [9.962, 10.405, 11.41], [1.971, 10.046, 10.814], [8.019, 9.079, 13.763], [4.003, 7.273, 12.216], [8.187, 3.524, 10.598], [2.666, 6.396, 6.303], [0.243, 10.16, 8.893], [8.851, 6.244, 10.225], [1.784, 3.906, 12.005], [1.222, 10.296, 13.349], [9.349, 5.873, 6.323], [6.004, 9.734, 10.035], [0.463, 9.648, 10.375], [0.258, 8.044, 10.451], [8.902, 1.745, 8.391], [4.833, 2.217, 10.824], [9.834, 4.478, 7.036], [5.229, 4.515, 9.626], [5.363, 2.519, 14.948], [0.222, 2.901, 10.033], [1.863, 9.152, 7.192], [10.144, 7.732, 7.972], [6.03, 9.548, 5.481], [9.42, 3.087, 6.231], [0.948, 4.583, 7.185], [9.185, 1.55, 6.791], [3.348, 5.159, 8.369], [4.542, 6.007, 9.358], [7.209, 9.273, 7.817], [2.166, 7.961, 6.077], [5.249, 2.62, 13.338], [10.257, 6.807, 9.537], [6.895, 2.93, 15.507], [1.078, 0.036, 7.553], [4.611, 9.432, 7.66], [5.838, 8.989, 8.615], [5.655, 7.423, 9.003], [0.485, 4.282, 20.982], [5.74, 4.252, 20.905], [1.682, 4.316, 24.596], [8.214, 2.959, 18.479], [5.974, 7.699, 21.078], [4.121, 0.807, 24.646], [9.868, 9.812, 20.16], [0.386, 2.62, 18.964], [1.717, 2.569, 22.64], [8.382, 8.389, 20.181], [1.681, 0.816, 24.593], [6.934, 7.81, 24.597], [0.37, 0.871, 21.071], [5.559, 4.31, 23.123], [0.31, 4.312, 23.121], [8.227, 6.059, 24.221], [0.164, 4.401, 17.181], [7.192, 2.454, 20.405], [8.309, 4.102, 20.76], [9.743, 4.384, 19.244], [4.465, 9.437, 19.772], [4.124, 4.309, 24.647], [5.558, 0.808, 23.124], [9.372, 0.812, 24.649], [2.62, 8.159, 17.577], [1.719, 9.56, 22.639], [2.003, 5.901, 15.44], [9.374, 4.311, 24.646], [6.164, 5.85, 15.042], [2.983, 0.883, 20.706], [9.69, 2.563, 22.831], [6.424, 8.736, 18.244], [9.662, 1.898, 16.205], [8.225, 9.558, 24.222], [9.695, 9.564, 22.833], [4.442, 2.558, 22.833], [6.648, 9.443, 20.354], [0.362, 6.092, 19.062], [6.969, 6.061, 22.638], [9.693, 6.061, 22.827], [8.18, 0.56, 20.216], [1.625, 6.127, 20.513], [2.912, 4.479, 20.269], [4.438, 4.342, 19.031], [8.224, 2.56, 24.224], [4.444, 9.558, 22.831], [6.97, 9.555, 22.64], [6.933, 4.313, 24.594], [1.683, 7.809, 24.59], [4.362, 1.036, 19.234], [1.72, 6.057, 22.634], [4.09, 5.633, 15.377], [7.241, 0.426, 17.109], [4.444, 6.058, 22.83], [0.308, 0.814, 23.123], [1.398, 9.797, 19.235], [5.767, 0.866, 20.898], [4.382, 0.066, 17.526], [2.586, 9.298, 20.726], [1.696, 2.52, 20.426], [9.375, 7.809, 24.643], [9.864, 4.947, 14.436], [0.31, 7.81, 23.118], [5.562, 7.808, 23.124], [2.974, 6.058, 24.219], [2.974, 2.56, 24.222], [4.124, 7.808, 24.647], [6.996, 5.882, 20.542], [2.975, 9.557, 24.221], [6.967, 2.559, 22.641], [6.93, 0.809, 24.594], [4.456, 7.67, 18.329], [4.354, 3.653, 15.533], [3.122, 7.389, 20.091], [5.659, 2.619, 18.946], [8.261, 5.869, 19.0], [3.916, 5.621, 17.473], [8.617, 6.039, 16.242], [1.449, 0.164, 16.481], [5.701, 9.864, 16.364], [1.427, 3.252, 14.834], [4.88, 8.122, 16.314], [5.178, 0.949, 15.318], [9.203, 10.156, 13.978], [5.567, 6.069, 19.124], [0.453, 3.611, 13.315], [9.739, 9.472, 18.177], [3.812, 6.542, 10.726], [1.27, 2.344, 16.851], [3.04, 2.518, 18.631], [7.881, 5.853, 14.448], [0.245, 5.79, 15.988], [2.914, 8.443, 12.581], [8.0, 2.082, 16.827], [1.082, 9.144, 17.388], [0.676, 8.056, 21.03], [5.98, 0.338, 12.32], [8.472, 7.666, 17.865]]}, "structure_after_r2SCAN": {"cell_angstrom": [10.5, 10.5, 30.0], "elements": "O O O Si O Si Si Si O O O O O O Si O Si Si O O O O O O Si O Si O O Si Si Si O Si O O O Si Si O O O O O O O O Si O O O Si O Si O O O O O O Si O Si O Si O Si O Si O Si O O O O O O O Hf O O O O O O Hf Hf Hf O Hf O Hf O O Hf O O O O O O O O O O Hf O O Hf O O O O Hf O Hf Hf O O O O Hf O Hf O O Hf O O O Hf Hf O O Hf Hf Hf Hf O Hf Hf O O Hf O O O O O O O Ta O O O O O Ta O O Y O Ta Ta O Ta Ta O O Y", "tags": "10100011111111100111100011000101010111110011101110101110000000100111000011211211212212221111122212121121122211221111222221211221111121222221222111111111111111111111111111", "positions_angstrom": [[5.462, 8.152, 12.037], [4.009, 0.845, 5.948], [0.114, 7.851, 16.376], [4.506, 9.771, 6.062], [3.148, 3.468, 6.415], [2.521, 4.906, 7.011], [1.359, 4.097, 10.349], [9.22, 2.98, 9.432], [4.019, 6.299, 13.359], [10.027, 4.726, 11.91], [10.246, 2.033, 13.03], [8.596, 7.616, 13.924], [0.888, 5.597, 9.733], [6.994, 9.408, 14.809], [4.9, 1.572, 12.21], [4.399, 2.02, 8.308], [7.486, 9.611, 6.254], [4.3, 3.117, 9.562], [3.507, 0.818, 12.57], [2.707, 3.388, 9.766], [7.749, 9.166, 12.102], [7.993, 0.663, 6.113], [10.472, 0.589, 6.497], [8.596, 8.468, 5.84], [6.259, 9.473, 11.57], [7.646, 5.344, 12.535], [9.773, 7.464, 6.396], [3.448, 8.718, 5.351], [9.188, 4.302, 8.525], [2.531, 10.063, 12.318], [3.411, 1.947, 7.01], [8.599, 5.005, 11.253], [0.634, 7.739, 5.506], [10.326, 0.414, 12.92], [2.069, 1.305, 7.668], [10.022, 10.481, 11.39], [2.016, 10.081, 10.78], [8.108, 9.151, 13.677], [4.058, 7.346, 12.152], [8.193, 3.525, 10.589], [2.666, 6.396, 6.303], [0.243, 10.16, 8.893], [8.863, 6.268, 10.196], [1.848, 4.032, 11.947], [1.281, 10.341, 13.315], [9.349, 5.873, 6.323], [5.986, 9.773, 10.013], [0.5, 9.673, 10.374], [0.274, 8.072, 10.462], [8.902, 1.745, 8.391], [4.876, 2.237, 10.769], [9.834, 4.478, 7.036], [5.233, 4.542, 9.616], [5.517, 2.71, 14.826], [0.242, 2.928, 10.008], [1.863, 9.152, 7.192], [10.144, 7.732, 7.972], [6.03, 9.548, 5.481], [9.42, 3.087, 6.231], [0.948, 4.583, 7.185], [9.185, 1.55, 6.791], [3.348, 5.159, 8.369], [4.549, 6.028, 9.342], [7.209, 9.273, 7.817], [2.166, 7.961, 6.077], [5.312, 2.76, 13.228], [10.268, 6.848, 9.526], [7.063, 3.179, 15.307], [1.078, 0.036, 7.553], [4.611, 9.432, 7.66], [5.838, 8.989, 8.615], [5.655, 7.423, 9.003], [0.594, 4.505, 20.796], [5.858, 4.466, 20.725], [1.803, 4.516, 24.41], [8.329, 3.155, 18.306], [6.079, 7.9, 20.886], [4.242, 1.007, 24.46], [9.97, 10.021, 19.984], [0.495, 2.776, 18.83], [1.838, 2.77, 22.453], [8.481, 8.608, 20.003], [1.802, 1.016, 24.406], [7.055, 8.011, 24.411], [0.496, 1.054, 20.896], [5.68, 4.511, 22.937], [0.431, 4.513, 22.934], [8.348, 6.26, 24.034], [0.174, 4.473, 17.021], [7.312, 2.661, 20.217], [8.418, 4.302, 20.579], [9.869, 4.572, 19.06], [4.571, 9.648, 19.608], [4.245, 4.509, 24.461], [5.679, 1.009, 22.938], [9.492, 1.012, 24.462], [2.7, 8.316, 17.455], [1.84, 9.761, 22.452], [2.075, 6.054, 15.392], [9.495, 4.511, 24.46], [6.214, 6.053, 14.962], [3.098, 1.082, 20.542], [9.811, 2.764, 22.644], [6.521, 8.963, 18.076], [9.775, 2.023, 16.058], [8.346, 9.759, 24.036], [9.816, 9.764, 22.647], [4.563, 2.759, 22.647], [6.751, 9.653, 20.191], [0.603, 6.216, 18.769], [7.09, 6.262, 22.451], [9.814, 6.262, 22.641], [8.292, 0.771, 20.051], [1.752, 6.327, 20.313], [3.045, 4.673, 20.144], [4.562, 4.542, 18.896], [8.345, 2.761, 24.037], [4.564, 9.758, 22.644], [7.091, 9.756, 22.453], [7.054, 4.513, 24.407], [1.804, 8.01, 24.404], [4.472, 1.251, 19.067], [1.84, 6.258, 22.448], [4.156, 5.774, 15.297], [7.365, 0.631, 16.989], [4.565, 6.259, 22.644], [0.428, 1.015, 22.937], [1.502, 10.001, 19.06], [5.877, 1.08, 20.719], [4.478, 0.285, 17.372], [2.694, 9.509, 20.544], [1.822, 2.722, 20.261], [9.496, 8.009, 24.457], [9.981, 5.098, 14.357], [0.431, 8.01, 22.932], [5.683, 8.009, 22.937], [3.095, 6.258, 24.033], [3.094, 2.761, 24.035], [4.244, 8.008, 24.461], [7.137, 6.096, 20.355], [3.096, 9.758, 24.035], [7.088, 2.76, 22.454], [7.051, 1.01, 24.407], [4.556, 7.854, 18.196], [4.506, 3.808, 15.477], [3.261, 7.585, 19.956], [5.777, 2.827, 18.76], [8.472, 6.133, 18.88], [3.986, 5.822, 17.382], [8.689, 6.17, 16.15], [1.575, 0.325, 16.31], [5.824, 10.04, 16.26], [1.576, 3.407, 14.753], [4.942, 8.326, 16.205], [5.38, 1.14, 15.196], [9.275, 10.236, 13.935], [5.746, 6.26, 18.91], [0.54, 3.72, 13.263], [9.844, 9.668, 18.01], [3.808, 6.607, 10.685], [1.387, 2.483, 16.734], [3.147, 2.731, 18.492], [7.93, 5.94, 14.376], [0.316, 5.942, 15.92], [3.026, 8.549, 12.55], [8.122, 2.276, 16.656], [1.181, 9.316, 17.219], [0.781, 8.225, 20.836], [5.972, 0.376, 12.311], [8.548, 7.898, 17.666]]}, "run_times": ["melt and quench of 2 cells with the learned potential PET-MAD, 64 runs (170 atoms): 2,291 to 6,774 s each on 4 vCPUs (AMD EPYC, Intel Xeon).", "r²SCAN relaxation, 128 runs (170 atoms): 118 to 1,296 s each on 16 vCPUs (AMD EPYC, Intel Xeon).", "HSE06 single point, 4 runs (170 atoms): 442 to 1,157 s each on 16 vCPUs (AMD EPYC)."]}